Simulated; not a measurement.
{"formula": "Sc2RhSi2", "space_group": "C2/m", "property": "plasma frequency and Fermi velocity", "method": {"name": "r²SCAN", "program": "The DFT code and BoltzTraP2 26.3.1", "known_error": "In our tests on 28 metals, its plasma frequencies missed the measured ones by 13% in the median and were mostly too high, most of all in the magnets Fe and FeSn, at 1.7 and 2.6 times the measured."}, "notes": ["BoltzTraP2 interpolated the bands from 907 irreducible k-points. The sums over the Fermi surface are at 300 K, without spin–orbit coupling. The plasma frequency is Drude's, unscreened. All electrons are taken to have one mean free path λ, which isn't calculated. Correlations that make electrons heavier are left out."], "structure": {"cell": {"a": 10.076, "b": 4.032, "c": 9.511, "beta": 118.28}, "sites": [["Sc", "4i", 0.0018, 0, 0.1751], ["Sc", "4i", 0.1818, 0, 0.6068], ["Rh", "4i", 0.2756, 0, 0.1299], ["Si", "4i", 0.363, 0, 0.9308], ["Si", "4i", 0.4825, 0, 0.6198]], "relaxed_in": "r²SCAN", "starting_structure": "a calculated one from the Alexandria database"}, "values": {"plasma_frequency_eV": 2.63, "rms_fermi_velocity_1e5_m_per_s": 3.0, "resistivity_times_mean_free_path_1e-16_ohm_m2": 22.6, "lowest_plasma_frequency_eV": 2.19, "highest_plasma_frequency_eV": 2.89, "resistivity_times_mean_free_path_along_best_axis_1e-16_ohm_m2": 18.7, "resistivity_times_mean_free_path_along_worst_axis_1e-16_ohm_m2": 30.9}, "ground_state": {"method": "r²SCAN", "program": "dft", "energy_above_hull_meV_per_atom": 18, "magnetic_order": "none"}, "notes_on_the_results": {"notes": ["The plasma frequency is 2.89 eV along b, 2.76 at 6° from a and 2.19 at 6° from the normal to the ab plane, with a root mean square of 2.63. On their own k-mesh, these sums have 0.50 states per eV and atom at the Fermi level.", "The resistivity times λ is 18.7 × 10⁻¹⁶ Ω m² along b, 21.3 along a and 30.9 normal to the ab plane, with a harmonic mean of 22.6."]}, "run_times": {"this_property": ["r²SCAN single point with band energies, 5 runs (10 atoms, 288 k-points): from 12 s (bands at 134 k-points) to 17 s (bands at 907 k-points) on 16 vCPUs (AMD EPYC), summing to 73 s.", "BoltzTraP2, band interpolation and Boltzmann transport, 3 runs (10 atoms, 7 bands): from 3 s (134 irreducible k-points) to 4 s (907 irreducible k-points) on 4 vCPUs (AMD EPYC), summing to 10 s.", "Together these used 20 vCPU-minutes."]}}